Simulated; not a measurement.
{"formula": "SrTi2O5", "space_group": "C2", "property": "piezoelectric response", "method": {"name": "r²SCAN, from the Berry phases and stresses of strained cells, the Born charges and the vibrations at Γ, at 0 K", "program": "dft", "known_error": "In our tests of r²SCAN on three crystals like wurtzite, d₃₃ was 2 to 20% from the measured one, and a soft crystal's coefficients, or those whose electrons' and atoms' parts largely cancel, can be much further off."}, "notes": ["The coefficients are the independent ones of one domain, in Voigt's notation, with x along a and y in the plane of a and b. e is for a held strain, and d for a free crystal. Both change sign in the inverted crystal.", "The remaining notes are on the crystal's structure and ground state.", "The gap in r²SCAN is typically 20 to 30% too narrow, by our tests."], "structure": {"cell": {"a": 16.694, "b": 3.867, "c": 9.293, "beta": 102.14}, "sites": [["Sr", "2a", 0, 0, 0], ["Sr", "4c", 0.1409, 0.0014, 0.5013], ["Ti", "4c", 0.0384, 0.5237, 0.7088], ["Ti", "4c", 0.162, 0.4955, 0.1957], ["Ti", "4c", 0.2068, 0.4926, 0.8715], ["O", "2b", 0, 0.4898, 0.5], ["O", "4c", 0.0356, 0.9899, 0.7093], ["O", "4c", 0.0512, 0.4913, 0.1911], ["O", "4c", 0.1095, 0.4956, 0.9291], ["O", "4c", 0.154, 0.4966, 0.6804], ["O", "4c", 0.1725, 0.9949, 0.1638], ["O", "4c", 0.202, 0.498, 0.3851], ["O", "4c", 0.2356, 0.9942, 0.8964]], "relaxed_in": "r²SCAN", "starting_structure": "a guess, made by putting other elements into another crystal's structure, and relaxing or resizing it with learned potentials"}, "values": {"largest_longitudinal_e_C_per_m2": 2.28, "largest_longitudinal_d_pC_per_N": 11.7, "largest_shear_d_pC_per_N": 14.1, "size_of_hydrostatic_d_pC_per_N": 3.7, "largest_longitudinal_g_mV_m_per_N": 41.0, "largest_thickness_coupling_k2_percent": 6.9, "largest_shear_thickness_coupling_k2_percent": 2.4, "largest_clamped_film_e31f_C_per_m2": 0.86, "largest_harvesting_figure_GPa": 2.6, "e_C_per_m2": {"e14": 0.0, "e16": 0.06, "e21": 0.23, "e22": 2.28, "e23": 0.1, "e25": -0.02, "e34": 0.51, "e36": 0.16}, "d_pC_per_N": {"d14": 0.1, "d16": 0.7, "d21": -0.5, "d22": 11.7, "d23": -7.5, "d25": 0.8, "d34": 5.5, "d36": 3.0}, "elastic_constants_GPa": {"C11": 224, "C12": 94.7, "C13": 102, "C22": 271, "C23": 112, "C33": 154, "C44": 100, "C55": 57.2, "C66": 78.2, "C15": 0.4, "C25": -10.2, "C35": -7.0, "C46": -13.8}}, "ground_state": {"method": "r²SCAN", "program": "dft", "energy_above_hull_meV_per_atom": 11, "magnetic_order": "none"}, "notes_on_the_results": {"notes": ["The longitudinal e is largest in size along b, at +2.28 C/m². Of that, −0.10 comes from the electrons with the atoms held, and +2.38 from the atoms' shifts.", "A plate's most nearly longitudinal thickness vibration has a coupling k² of up to 6.9%, with the plate's normal along b. Along it, the static permittivity with the cell held is 29.4, and the stiffness against stretching is 271 GPa. A shear thickness vibration's k² is up to 2.4%, with the normal along (x, y, z) = (−0.43, 0.84, 0.33). Its motion is along (x, y, z) = (0.69, 0.52, −0.50), with an e of 0.74 C/m² in size and a stiffness at zero field of 72.0 GPa. The static permittivity along that normal is 34.7.", "In a film that its substrate holds in the plane, the transverse coefficient e₃₁,f, which is the charge on its faces for a stretch in the plane, is up to 0.86 C/m² in size, with the film's normal along b. With that normal, e₃₁,f is −0.86 C/m² for a stretch along (x, y, z) = (−0.22, 0.00, 0.98), against −0.55 for one across that. Of the −0.86, +0.12 comes from the electrons with the atoms held, and −0.98 from the atoms' shifts, to which the vibration at 279 cm⁻¹ (63% O and 36% Ti, by kinetic energy) gives −0.81. The harvesting figure e₃₁,f²/ε is up to 2.6 GPa, with the normal along b, where the film's relative permittivity is 31.5.", "In size, the largest longitudinal d is 11.7 pC/N, along b. The largest voltage coefficient g of a plate with electrodes on its faces, which is d over the free crystal's permittivity, both along its normal, is 41.0 mV m/N, along b. The largest shear coefficient of any cut is 14.1 pC/N in size, with the field along (x, y, z) = (0.00, 0.77, 0.63), and the shear in a plane that contains the field. The hydrostatic coefficient, which is the polarisation that an equal pressure on all sides gives, is 3.7 pC/N in size. For a field along the polar axis, in whichever sense gives the larger result, the least of the three principal strain coefficients is −7.5 pC/N."]}, "run_times": {"this_property": ["r²SCAN DFPT Γ-point phonons, permittivity and Born charges with their ground state (24 atoms, 36 k-points, further k-points of its own for the field's response): 99 s on 16 vCPUs (AMD EPYC).", "r²SCAN DFPT Γ-point phonons with their ground state (24 atoms, 144 k-points): 3.3 min on 16 vCPUs (AMD EPYC).", "r²SCAN single point with Berry-phase polarisation, 9 runs (24 atoms, 147 k-points): 82 s to 2.0 min each on 16 vCPUs (AMD EPYC), summing to 15 min.", "Together these used 5.4 vCPU-hours."]}}